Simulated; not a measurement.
{"formula": "LiPdCd", "space_group": "P3m1", "property": "orbital make-up of the electronic states", "method": {"name": "r²SCAN, with Löwdin's projections of the states", "program": "our DFT code", "known_error": "In our tests on 61 crystals, our DFT code and VASP agreed within 0.05 eV on a centre and 1 point on a share nine times in ten, but another choice of orbitals often changes a share by 10 to 60% of itself, and typically moves a centre by 0.1 eV, or by 0.3 for an early metal's d and 0.7 for a metal's p."}, "notes": ["Our DFT code projects the states on free atoms' orbitals, made orthogonal by Löwdin's method, and our own script averages over energy, so counts and shares are approximate.", "A shell's centre is the mean energy of the middle 80% of its filled states, over all its element's atoms, and its marks are the means around their 10% and 90% points. Its count includes its share of the bonds, so a formally empty shell has one too.", "In our tests against measurement (in arXiv:1505.05245 and arXiv:2007.11150), r²SCAN put the d states of Zn and Cd 1.6 to 3.2 eV too high.", "Energies are from the Fermi level, and states are counted down to −12 eV, or −17 for Cd 4d. A shell may have gaps between its marks, so its centre is a mean and needn't be a level. Weight in a distant band can pull a mark far out, and the centre too.", "Densities of states are of both spins, and are converged to about 5%, except beside narrow peaks and in dips. Those at the Fermi level are averaged over about 0.1 eV, so beside a steep edge they take in its tail."], "caution": "Some of these results are doubtful; see the notes after them.", "structure": {"cell": {"a": 4.371, "c": 2.87}, "sites": [["Li", "1a", 0, 0, 0], ["Pd", "1b", "1/3", "2/3", 0.146], ["Cd", "1c", "2/3", "1/3", 0.5988]], "relaxed_in": "r²SCAN", "starting_structure": "a calculated one from the Alexandria database"}, "values": {"filled_shells": {"Pd 4d": {"electrons_per_atom": 9.6, "centre_eV": -2.7, "lower_mark_eV": -3.8, "upper_mark_eV": -1.7}, "Cd 4d": {"electrons_per_atom": 10.0, "centre_eV": -9.07, "lower_mark_eV": -9.5, "upper_mark_eV": -8.7}}, "states_at_the_fermi_level_per_eV_per_atom": 0.27, "mean_states_per_eV_per_atom_in_ranges_from_the_fermi_level": {"−1.5 to 0 eV": 0.28, "−0.3 to 0 eV": 0.27, "0 to 0.3 eV": 0.27, "0 to 1.5 eV": 0.29}, "shares_at_the_fermi_level_percent": {"Pd 4d": 16, "Cd 4d": 1, "the rest": 84}, "states_at_the_fermi_level_per_eV_per_atom_of_its_element": {"Pd 4d": 0.13, "Cd 4d": 0.006}}, "ground_state": {"method": "r²SCAN", "program": "our DFT code", "energy_above_hull_meV_per_atom": 6, "magnetic_order": "none"}, "notes_on_the_results": {"notes": ["Within 1.5 eV of the Fermi level the density of states, per eV and atom and averaged over about 0.1 eV, is highest (0.45) at the lower end of that range. Within 1.5 eV of the Fermi level it is lowest (0.22) at the upper end of that range.", "The rest of the states lies in shells that aren't named, such as most elements' outer s, or in no orbital, as between the atoms. At the Fermi level it is so large that the named shells are a poor description. Most metals' empty p shells aren't projected on, so their neighbours' counts and shares take in part of that weight."]}, "run_times": {"this_property": ["Our DFT code, r²SCAN single point with density of states (3 atoms, 972 k-points, 6,647-point k-mesh for the density of states): 52 s on 4 vCPUs (Intel Xeon)."]}}